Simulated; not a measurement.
{"formula": "HfTiRuRh", "space_group": "F-43m", "property": "optical response and colour of a metal", "method": {"name": "r²SCAN", "program": "dft", "known_error": "In our tests on 21 metals, its reflectance near 633 nm missed the measured one by 4 percentage points in the median, but by 19 to 28 in copper, TiN and AuAl₂, and in an earlier test by 38 in VN."}, "notes": ["The spectrum is that of independent particles, without local fields or spin–orbit coupling. The free electrons' damping isn't calculated, but taken as 0.1 eV. The transitions between bands are smeared by 0.1 eV, and their lifetimes, which would smooth peaks and dips, are left out.", "A reflectance is a flat surface's at normal incidence, and the colour is that of its mirror reflection in daylight. They and ε are means over polarisations. The film is free-standing and has that mean ε, and the sunlight is AM1.5G. The sphere is far smaller than the wavelength, and a value for a range is a mean over photon energy. The dip is the lowest clear local minimum from 390 to 750 nm, and its place is only rough.", "The lowest plasmon is taken as the first energy at which ε₁ rises through zero with an ε₂ under 2, or under 5 if that zero is sharp. The strongest peak of energy loss can lie far higher. Over 8 eV ε₁ often grazes zero, so the plasmon can be many eV wide, and another zero could have counted. Its energy hasn't been tested against measurement."], "values": {"unscreened_plasma_energy_of_free_electrons_eV": 4.65, "lowest_plasmon_eV": 12.55, "interband_onset_eV": null, "reflectance_percent": {"450 nm": 46, "550 nm": 44, "633 nm": 46, "650 nm": 48}, "permittivity_at_633_nm": {"ε1": 2.2, "ε2": 15}, "dip_in_reflectance": {"wavelength_nm": 580, "reflectance_percent": 42}, "interband_ε2": {"0.5 eV": 69, "0.75 eV": 33, "1 eV": 22, "1.25 eV": 22, "1.5 eV": 22, "2 eV": 14, "3 eV": 19, "5 eV": 14}, "colour_CIELAB": {"L*": 72, "a*": 1, "b*": -2, "C*": 3}, "sunlight_absorbed_by_an_opaque_piece_percent": 44, "daylight_through_a_10_nm_film_percent": 29, "absorption_of_a_small_sphere_in_water_um2_per_um3": {"400 to 700 nm": 11, "700 to 1350 nm": 6.3}, "mean_interband_ε2_from_800_to_2500_nm": 29}, "structure": {"cell": {"a": 6.326}, "sites": [["Hf", "4a", 0, 0, 0], ["Ti", "4b", 0.5, 0.5, 0.5], ["Ru", "4c", 0.25, 0.25, 0.25], ["Rh", "4d", 0.75, 0.75, 0.75]], "relaxed_in": "r²SCAN", "starting_structure": "a calculated one from the Alexandria database"}, "ground_state": {"method": "r²SCAN", "program": "dft", "energy_above_hull_meV_per_atom": 97, "magnetic_order": "none"}, "notes_on_the_results": {"notes": ["The mean ε₁ first rises through zero at 1.44 eV, but with an ε₂ of 23 that is too damped to count as a plasmon. The lowest zero that is sharp, or has little loss, is the plasmon at 12.55 eV.", "Up to 8 eV, the mean ε₂ of the transitions between bands has a local peak of 24 at 3.4 eV. It is already over 1 at 0.3 eV, the lowest energy that is looked at, so no onset is given. A clear window, in which it stays under 1 just above the plasmon, is looked for only where the plasmon lies under 5 eV.", "Between 0.5 and 5 eV, a small sphere of it in water absorbs with its most prominent peak at 1.99 eV, where its cross-section for each volume is 12 μm² per μm³ and ε is 2.9 + 14i. By 5 eV that cross-section has risen further, to 37. The sphere's plasmon needs ε₁ near −3.5 and a small ε₂."]}, "run_times": {"this_property": ["r²SCAN single point with independent-particle optics (4 atoms, 1,024 k-points, 77 bands, k·p interpolation between the k-points): 38 s on 4 vCPUs (Intel Xeon)."]}}